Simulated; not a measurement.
{"material": "amorphous SiO₂/largely crystalline HfO₂ with an oxide layer of Sc, at 10.9×10¹⁴ cations/cm²", "family": "thinner and thicker dipole layers between amorphous silica and largely crystalline hafnia", "design": {"dopant": "Sc", "codopant": null, "share": 50, "cations": 12}, "added_cations_1e14_per_cm2": {"Sc": 10.88}, "method": "Learned potentials made this structure. NEP89 quenched the two films, and PET-MAD relaxed them, and then, with every mass set to 25 u, melted the middle of the stack at 5000 K, held it at 3200 K for 4.5 ps, cooled it to 1400 K in 9 ps and then to 100 K, and relaxed it. r²SCAN at 500 eV (PAW, Γ point, dipole correction) then relaxed it for up to 12 steps, towards 0.12 eV/Å. Atoms tagged 0 stayed where the potentials put them, and those tagged 2 moved as one body. The undoped stacks' and crystalline oxides' values were calculated beforehand in the DFT code, with the same PAW files. A threshold shift is the vacuum step of a blank, which is the same stack with a layer of HfO₂, less this stack's. The blank's layer has as many cations as this one. What HSE06 adds to the blank is taken from a blank with eight. No cell was tested for whether bonds still join the silica to the hafnia.", "check_against_measurements": "At this dose the method failed its check. With La, Al and Y, mean shifts from the blank were 0.37 V off, where predicting no shift gives 0.29, though the three came out in the measured order. From the stack with no layer, which wasn't the check's zero, they were 0.20 V off. The measured values were interpolated or scaled from other doses, and the other elements and quantities are unchecked at this one. Measured with Sc alone, in other stacks: −0.05 V for a whole film of its oxide, with fixed charge taken out (Adachi et al., ECS Transactions 11(4), 157, 2007).", "limits": "There is no silicon channel, gate metal or fixed charge, and the layer was put at the interface by hand. The potentials have no explicit long-range electrostatics. PET-MAD's energies favour large dipoles more than r²SCAN's do, so it probably exaggerates differences between layers. The slab's free faces can set its gap. The melt's height is fixed by an assumed volume for each oxide, which the added thickness mostly repeats.", "note": "This is one small glass. Its step scatters from glass to glass by 0.6 to 1.2 V, depending on the layer, so only the mean of many is a prediction. A state's shares are as the DFT code divides it among the atoms, and another division would give other shares.", "zero_of_the_shifts": "The blank only adds HfO₂ to HfO₂, which should shift nothing, yet its vacuum step lies 0.41 ± 0.05 V from that of the stack with no layer, for an unknown cause. So the zero of these shifts is unsure by about that much, and those from the blank were mostly more negative than the measured ones. This layer's mean shift is negative from the blank and positive from the stack with no layer, so the calculation doesn't show which way it moves a threshold.", "threshold_shift_of_all_cells_V": {"mean": -0.152, "standard_error": 0.078, "cells": 127, "mean_from_the_stack_with_no_layer": 0.263}, "r2SCAN": {"vacuum_step_hafnia_less_silica_eV": -0.729, "slab_gap_eV": 4.381, "highest_filled_state_shares": {"O": 0.95, "Si": 0.0, "Hf": 0.04, "Sc": 0.0}, "lowest_empty_state_shares": {"O": 0.23, "Si": 0.01, "Hf": 0.04, "Sc": 0.72}, "threshold_shift_V": -0.835, "largest_force_left_eV_per_angstrom": 0.104, "dopants": {"Sc": {"effective_coordination_number": 5.48, "oxygen_bond_angstrom": 2.129, "share_of_its_oxygens_on_Si": 0.39, "share_of_its_oxygens_on_Hf": 0.63}}, "Si_O_Si_bridges": 39, "oxygens_on_one_Si": 19, "O_O_bonds": 0}, "structure_from_the_learned_potentials": {"cell_angstrom": [10.5, 10.5, 30.0], "elements": "O O O O O O Si O O O O O Si Si O O Si O O Si O O Si Si O O O Si O Si Si O O O O O Si O O O Si O O Si Si Si O Si Si Si Si Si O O Si Si O O O O O Si O O Si O O O O O O O Hf O Hf Hf O Hf Hf Hf O Hf O O O O O O O Hf Hf O Hf Hf O O O O Hf O O O Hf O O O O Hf O O O O O Hf O O O Hf Hf Hf O Hf O O O Hf Hf O O O O O O O O O O Hf Hf O O O Hf O Sc O O Sc O Sc O O O O Sc O O O Sc O O O Sc O Sc Sc Sc Sc O O O Sc Sc O", "tags": "110111010000111101000011111101010110011010100010111110011111100110000001211121212222122121212111212211212112111221112111122221221122122221211122111111111111111111111111111111", "positions_angstrom": [[2.733, 5.252, 12.983], [4.452, 5.67, 11.024], [5.738, 10.232, 6.362], [6.811, 2.488, 11.884], [5.128, 6.338, 13.375], [4.944, 2.21, 9.956], [6.43, 6.566, 7.59], [0.216, 4.955, 13.545], [1.25, 0.537, 7.475], [0.655, 1.933, 5.355], [3.642, 8.702, 6.8], [6.142, 5.999, 9.112], [6.435, 3.281, 13.247], [5.115, 6.765, 10.057], [10.052, 1.37, 9.172], [7.092, 8.614, 12.739], [0.728, 7.141, 7.991], [2.277, 1.928, 9.48], [9.621, 7.134, 5.444], [8.644, 1.46, 8.329], [10.139, 5.967, 7.749], [3.02, 0.403, 5.682], [4.287, 5.237, 12.57], [2.081, 6.341, 15.744], [7.785, 6.363, 11.826], [5.415, 2.064, 17.143], [9.008, 8.462, 10.685], [5.216, 6.159, 16.036], [0.461, 9.756, 5.249], [7.631, 7.866, 11.379], [0.999, 1.764, 8.512], [6.338, 2.487, 14.679], [2.16, 6.698, 7.339], [0.781, 7.38, 9.591], [1.911, 2.813, 13.556], [4.944, 6.432, 6.876], [1.363, 0.512, 5.858], [7.607, 2.312, 9.298], [10.369, 9.656, 19.139], [7.773, 0.113, 8.103], [3.729, 1.193, 9.604], [8.379, 9.39, 5.933], [9.115, 6.96, 14.296], [7.14, 9.61, 6.99], [4.124, 10.233, 6.739], [3.674, 7.267, 7.511], [10.267, 10.131, 15.768], [10.28, 2.947, 6.339], [0.122, 8.119, 10.874], [8.766, 0.224, 16.097], [2.484, 9.776, 11.933], [1.681, 4.34, 13.841], [3.186, 9.212, 15.523], [0.056, 8.493, 7.396], [9.87, 8.713, 5.943], [6.514, 1.846, 10.417], [2.169, 0.148, 13.261], [1.12, 9.402, 11.14], [6.494, 0.262, 10.638], [3.573, 8.598, 12.257], [6.742, 9.556, 19.392], [9.252, 5.818, 6.392], [8.962, 2.128, 6.877], [6.082, 7.994, 10.608], [0.002, 6.576, 13.635], [9.746, 4.379, 5.748], [3.961, 7.389, 9.106], [6.796, 8.162, 7.653], [7.65, 5.815, 6.798], [4.055, 0.388, 8.233], [0.745, 3.134, 7.655], [3.534, 0.248, 10.976], [5.202, 6.687, 23.22], [5.142, 4.294, 20.747], [7.245, 6.491, 13.833], [6.79, 3.629, 16.643], [5.201, 2.803, 24.694], [7.152, 8.069, 20.701], [3.451, 4.099, 24.324], [3.511, 2.933, 17.07], [1.702, 2.804, 24.696], [6.953, 9.35, 24.321], [10.452, 0.32, 22.935], [6.951, 2.849, 22.739], [7.364, 4.524, 13.473], [5.204, 8.055, 24.692], [5.201, 10.495, 24.746], [8.665, 4.185, 20.284], [3.45, 2.848, 22.739], [10.237, 2.921, 17.328], [3.452, 9.35, 24.321], [1.659, 9.428, 20.886], [6.949, 4.099, 24.324], [10.416, 3.122, 20.592], [5.299, 9.83, 17.162], [1.696, 4.256, 20.767], [3.452, 0.321, 22.932], [8.713, 9.445, 21.011], [8.7, 6.685, 23.222], [10.455, 8.1, 22.735], [1.697, 1.722, 20.971], [8.742, 1.724, 21.115], [10.452, 9.347, 24.323], [1.515, 2.248, 16.728], [3.453, 5.572, 22.935], [10.5, 6.984, 19.09], [5.143, 1.704, 20.94], [1.701, 6.685, 23.219], [5.961, 7.665, 15.292], [10.178, 1.787, 18.974], [3.375, 6.99, 19.183], [8.702, 8.054, 24.693], [8.701, 10.496, 24.751], [6.909, 3.106, 20.494], [5.188, 6.936, 17.491], [8.697, 4.287, 17.119], [10.452, 2.847, 22.742], [8.593, 0.297, 19.54], [10.456, 8.281, 20.697], [1.709, 5.759, 19.33], [3.773, 9.703, 19.356], [5.203, 1.436, 23.221], [3.453, 8.098, 22.737], [1.701, 5.245, 24.747], [5.201, 5.245, 24.748], [5.152, 5.796, 19.325], [1.702, 1.435, 23.223], [8.703, 2.805, 24.696], [7.113, 1.675, 19.103], [5.251, 7.13, 21.015], [8.698, 5.245, 24.75], [6.95, 5.571, 22.934], [1.636, 6.884, 21.085], [6.955, 8.1, 22.736], [1.701, 8.054, 24.69], [6.954, 0.323, 22.933], [1.702, 10.495, 24.749], [3.424, 3.032, 20.55], [10.451, 4.099, 24.325], [8.467, 10.009, 17.555], [3.358, 4.405, 18.745], [8.779, 6.921, 21.123], [8.704, 1.437, 23.225], [10.449, 5.572, 22.936], [5.54, 9.687, 11.883], [1.93, 4.717, 15.475], [1.208, 7.128, 14.622], [3.575, 8.665, 17.516], [3.67, 6.653, 15.462], [10.357, 8.506, 17.437], [7.461, 10.291, 15.285], [6.452, 4.284, 18.564], [7.028, 6.782, 19.147], [8.792, 1.847, 16.329], [1.815, 0.192, 15.692], [4.981, 10.498, 13.642], [0.268, 7.2, 12.179], [4.803, 3.689, 12.921], [3.299, 8.28, 20.737], [1.845, 9.822, 17.524], [0.283, 4.353, 18.677], [8.71, 7.399, 17.255], [1.822, 0.24, 19.414], [3.39, 1.81, 18.828], [8.779, 5.727, 18.628], [6.943, 8.397, 17.298], [5.639, 0.613, 15.507], [3.507, 1.665, 13.468], [3.571, 1.545, 15.42], [6.725, 5.482, 15.734], [1.659, 6.864, 17.193], [5.292, 0.607, 18.889], [4.282, 8.316, 14.205], [4.707, 4.509, 16.372]]}, "structure_after_r2SCAN": {"cell_angstrom": [10.5, 10.5, 30.0], "elements": "O O O O O O Si O O O O O Si Si O O Si O O Si O O Si Si O O O Si O Si Si O O O O O Si O O O Si O O Si Si Si O Si Si Si Si Si O O Si Si O O O O O Si O O Si O O O O O O O Hf O Hf Hf O Hf Hf Hf O Hf O O O O O O O Hf Hf O Hf Hf O O O O Hf O O O Hf O O O O Hf O O O O O Hf O O O Hf Hf Hf O Hf O O O Hf Hf O O O O O O O O O O Hf Hf O O O Hf O Sc O O Sc O Sc O O O O Sc O O O Sc O O O Sc O Sc Sc Sc Sc O O O Sc Sc O", "tags": "110111010000111101000011111101010110011010100010111110011111100110000001211121212222122121212111212211212112111221112111122221221122122221211122111111111111111111111111111111", "positions_angstrom": [[2.788, 5.304, 12.986], [4.481, 5.698, 11.021], [5.738, 10.232, 6.362], [6.82, 2.52, 11.865], [5.191, 6.395, 13.356], [4.957, 2.249, 9.918], [6.43, 6.566, 7.59], [0.267, 5.003, 13.512], [1.25, 0.537, 7.475], [0.655, 1.933, 5.355], [3.642, 8.702, 6.8], [6.142, 5.999, 9.112], [6.485, 3.324, 13.236], [5.136, 6.796, 10.057], [10.054, 1.361, 9.164], [7.135, 8.678, 12.705], [0.728, 7.141, 7.991], [2.289, 1.947, 9.459], [9.621, 7.134, 5.444], [8.644, 1.46, 8.329], [10.139, 5.967, 7.749], [3.02, 0.403, 5.682], [4.338, 5.286, 12.574], [2.139, 6.41, 15.722], [7.835, 6.414, 11.808], [5.464, 2.132, 17.13], [9.044, 8.513, 10.656], [5.276, 6.226, 16.02], [0.461, 9.756, 5.249], [7.67, 7.913, 11.358], [0.999, 1.764, 8.512], [6.393, 2.539, 14.662], [2.16, 6.698, 7.339], [0.796, 7.402, 9.583], [1.962, 2.866, 13.549], [4.944, 6.432, 6.876], [1.363, 0.512, 5.858], [7.619, 2.34, 9.276], [10.446, 9.8, 19.144], [7.773, 0.113, 8.103], [3.745, 1.221, 9.591], [8.379, 9.39, 5.933], [9.17, 6.999, 14.285], [7.14, 9.61, 6.99], [4.124, 10.233, 6.739], [3.674, 7.267, 7.511], [10.335, 10.224, 15.758], [10.28, 2.947, 6.339], [0.153, 8.167, 10.859], [8.831, 0.31, 16.085], [2.522, 9.819, 11.924], [1.728, 4.392, 13.832], [3.258, 9.272, 15.523], [0.056, 8.493, 7.396], [9.87, 8.713, 5.943], [6.521, 1.886, 10.396], [2.233, 0.199, 13.249], [1.164, 9.444, 11.118], [6.503, 0.302, 10.596], [3.613, 8.644, 12.243], [6.804, 9.673, 19.389], [9.252, 5.818, 6.392], [8.962, 2.128, 6.877], [6.112, 8.023, 10.585], [0.057, 6.624, 13.616], [9.746, 4.379, 5.748], [3.961, 7.389, 9.106], [6.796, 8.162, 7.653], [7.65, 5.815, 6.798], [4.055, 0.388, 8.233], [0.745, 3.134, 7.655], [3.561, 0.287, 10.959], [5.264, 6.817, 23.209], [5.194, 4.418, 20.757], [7.302, 6.535, 13.819], [6.846, 3.701, 16.662], [5.263, 2.933, 24.683], [7.217, 8.177, 20.688], [3.513, 4.229, 24.313], [3.567, 3.013, 17.069], [1.764, 2.934, 24.685], [7.014, 9.48, 24.31], [10.514, 0.451, 22.924], [7.013, 2.98, 22.728], [7.416, 4.572, 13.44], [5.266, 8.186, 24.68], [5.263, 10.626, 24.735], [8.72, 4.302, 20.276], [3.511, 2.979, 22.728], [10.296, 3.024, 17.318], [3.513, 9.48, 24.31], [1.735, 9.546, 20.883], [7.011, 4.23, 24.313], [10.47, 3.242, 20.582], [5.368, 9.908, 17.153], [1.752, 4.374, 20.757], [3.513, 0.452, 22.921], [8.775, 9.557, 21.001], [8.761, 6.816, 23.211], [10.517, 8.23, 22.724], [1.752, 1.841, 20.954], [8.802, 1.842, 21.102], [10.514, 9.477, 24.312], [1.575, 2.324, 16.736], [3.514, 5.702, 22.924], [10.574, 7.123, 19.073], [5.207, 1.823, 20.924], [1.763, 6.816, 23.208], [6.018, 7.73, 15.266], [10.213, 1.915, 18.96], [3.432, 7.108, 19.156], [8.764, 8.185, 24.682], [8.763, 10.626, 24.74], [6.963, 3.221, 20.48], [5.252, 7.014, 17.466], [8.733, 4.374, 17.144], [10.514, 2.977, 22.731], [8.652, 0.412, 19.536], [10.526, 8.411, 20.69], [1.769, 5.874, 19.315], [3.846, 9.81, 19.351], [5.264, 1.566, 23.21], [3.514, 8.229, 22.726], [1.763, 5.375, 24.736], [5.263, 5.376, 24.737], [5.208, 5.906, 19.322], [1.763, 1.566, 23.212], [8.765, 2.935, 24.685], [7.176, 1.797, 19.084], [5.311, 7.248, 20.999], [8.76, 5.376, 24.739], [7.012, 5.702, 22.923], [1.704, 7.002, 21.071], [7.017, 8.23, 22.725], [1.763, 8.184, 24.679], [7.016, 0.454, 22.922], [1.764, 10.625, 24.738], [3.483, 3.148, 20.544], [10.512, 4.23, 24.314], [8.542, 10.1, 17.549], [3.422, 4.506, 18.739], [8.845, 7.038, 21.102], [8.765, 1.567, 23.214], [10.511, 5.702, 22.925], [5.576, 9.733, 11.871], [1.963, 4.783, 15.465], [1.276, 7.182, 14.584], [3.641, 8.747, 17.526], [3.727, 6.702, 15.436], [10.419, 8.634, 17.449], [7.526, 10.356, 15.282], [6.484, 4.373, 18.567], [7.087, 6.892, 19.126], [8.863, 1.935, 16.319], [1.883, 0.265, 15.692], [5.025, 10.552, 13.628], [0.302, 7.251, 12.16], [4.855, 3.742, 12.922], [3.369, 8.388, 20.731], [1.916, 9.901, 17.522], [0.333, 4.476, 18.658], [8.781, 7.504, 17.246], [1.901, 0.349, 19.411], [3.451, 1.911, 18.826], [8.859, 5.841, 18.627], [7.006, 8.483, 17.298], [5.69, 0.678, 15.5], [3.563, 1.728, 13.463], [3.626, 1.606, 15.414], [6.78, 5.536, 15.718], [1.722, 6.938, 17.166], [5.358, 0.708, 18.879], [4.326, 8.372, 14.198], [4.76, 4.584, 16.368]]}, "run_times": ["melt and quench of 2 cells with the learned potential PET-MAD, 64 runs (174 atoms): 2,165 to 7,647 s each on 4 vCPUs (AMD EPYC, Intel Xeon).", "r²SCAN relaxation, 128 runs (174 atoms): 92 to 1,336 s each on 16 vCPUs (AMD EPYC, Intel Xeon).", "HSE06 single point, 4 runs (174 atoms): 486 to 856 s each on 16 vCPUs (AMD EPYC, Intel Xeon)."]}